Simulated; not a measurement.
{"formula": "MgZn2TeO6", "space_group": "C2/c", "property": "barrier to an ion's migration", "of": {"ion": "Mg", "charge": 2, "mechanism": "vacancy", "path": "the easiest that leads in all three directions"}, "method": {"name": "r²SCAN in a supercell, on paths from nudged elastic bands in the learned potential PET-MAD", "program": "The DFT code, with UPET 0.3.1 and ASE 3.30 for the paths", "known_error": "For doubly charged ions in crystals without moments we have compared only four barriers with measurements, which plain r²SCAN missed by 0.1 to 0.3 eV, three of them too low; the highest of those barriers is about 2.7 eV."}, "notes": ["The barrier is the least energy, above the lowest form of one isolated vacancy, at which the hops that were found join into one network in three directions. The energy to make the vacancy, its binding to other defects, and zero-point motion are left out.", "The supercell has 60 atoms and repeats every 8.9 Å, with the crystal's lattice held. The vacancy is made by removing Mg²⁺, against a uniform background charge, so no polaron goes with it.", "The potential's own figures and the size corrections come from structures that the learned potential PET-MAD relaxed and DFT didn't. The potential was trained on r²SCAN, and has no notion of charge.", "Each energy has its own size correction, for the strain between the defect and its periodic copies, which the potential finds in a cell of 300 atoms. By a sum over point charges, the charge's interaction with its copies makes the barrier too high by about 2.1 eV divided by the static permittivity, which wasn't calculated.", "The search follows a limited number of forms and hops, and can miss a lower path.", "Fixed settings of the search for hops, unless a run says otherwise: BFGS relaxes the defect's forms to 0.015 eV/Å or for 150 steps, whichever comes first. Each hop is first relaxed halfway along, in up to 5 of the roomiest ways past the atoms in between. Only hops that may bear on a barrier, and a few more, get a band, by one of those ways. Another way gets one only if its middle lies below that band's top, so a lower way can be missed. A band starts with 5 to 9 images between its ends, and has springs of 1 eV/Å² and the improved tangent. FIRE moves it to 0.3 eV/Å or for 25 steps, and then, with its top image climbing and looser limits for the others, to 0.04 eV/Å or for 80 steps. A band that passes a resting place is split there. A top image that hasn't settled is then moved on its own, by BFGS. A hop is given up if its ends relax to other places, if over 0.12 eV/Å is left on its top image, or if an atom jumps over 2.2 Å between images. In a larger cell BFGS relaxes each form and saddle to 0.01 eV/Å or for 110 steps, with a saddle kept from moving along its unstable mode, or along its band if none is found. It counts as lost there if its fastest atom's distance to one of its 4 nearest neighbours changes by over 0.3 Å. Any band still running 120 minutes into the search is stopped, and so is any relaxation at 180 minutes.", "Fixed settings of the denser bands in PET-MAD: up to 12 hops that still have no saddle, and may decide the easiest path or the barrier that was asked for, get such bands from two starts, and keep the lower. Those have 7 to 35 images between their ends, whatever number the run has set, and springs of 5 eV/Å². FIRE moves them whole for up to 250 steps, and only then do their top images climb, by BFGS. They are given up 220 minutes into the search, and in this potential the search's other two limits on time are 180 minutes longer than usual.", "Fixed settings of DFT's correction of a hop: it takes up to 10 quasi-Newton steps, which start from the potential's force constants and move no atom over 0.2 Å. They end once the next is predicted to change the energy by under 0.02 eV, or 0.06 after the last that is allowed, and that change is added. A saddle whose first forces reach 0.15 eV/Å (rms) is also tested by a step off it, if any step is left.", "The values leave out spin–orbit coupling.", "The remaining notes are on the crystal's structure and ground state.", "The gap in r²SCAN is typically 20 to 30% too narrow, by our tests."], "caution": "Some of these results are doubtful; see the notes after them.", "values": {"barrier_in_all_three_directions_by_its_own_sites_alone_eV": 3.71, "hops_calculated_in_DFT": [{"between": "two Mg sites", "length_Å": 5.96, "saddle_above_the_lowest_form_eV": 3.71}], "neighbours_of_the_moving_ion": {"at_the_limiting_saddle": "4 O at 1.99 to 2.08 Å, 2 more O at 2.38 Å and 2 Zn at 2.77 Å", "nearest_other_atom_there": "Te at 3.01 Å", "nearest_O_there_had_they_not_moved": "2.04 to 2.11 Å", "nearest_O_when_it_is_on_its_lattice_site": "6 at 2.04 to 2.13 Å"}, "size_correction_in_the_barrier_eV": 0.09, "by_the_learned_potential_alone": {"barrier_in_all_three_directions_by_its_own_sites_alone_eV": 3.57, "energies_along_the_limiting_hop_without_size_correction_eV": [0.01, 0.94, 2.59, 3.21, 3.48, 3.48, 3.46, 3.22, 2.68, 1.05, 0.0], "limiting_hop_bows_by_Å": 0.4}}, "structure": {"cell": {"a": 9.642, "b": 8.989, "c": 5.307, "beta": 97.73}, "sites": [["Mg", "4e", 0, 0.0862, 0.25], ["Zn", "8f", 0.1866, 0.4026, 0.2977], ["Te", "4e", 0, 0.7377, 0.25], ["O", "8f", 0.1047, 0.2463, 0.0799], ["O", "8f", 0.1086, 0.0973, 0.6258], ["O", "8f", 0.1258, 0.406, 0.6387]], "relaxed_in": "r²SCAN", "starting_structure": "a guess, made by putting other elements into another crystal's structure, and relaxing or resizing it with learned potentials"}, "ground_state": {"method": "r²SCAN", "program": "dft", "energy_above_hull_meV_per_atom": 0, "magnetic_order": "none"}, "notes_on_the_results": {"notes": ["Only hops between Mg's own sites were tried, and the limiting one is 5.96 Å long, while Zn, which has the same charge, lies 3.36 Å from them. A path by way of its sites may be lower, so this needn't be Mg's real barrier. In three zinc-blende alloys, an ion's barrier by such long hops was 1.7 to 2.3 times that by short ones, at a composition where it had most of the sites.", "The path also needs 1 other kind of hop, with a lower saddle, which this calculation left to the potential. The search tries no hop longer than 6.3 Å, and the 3.71 eV hop is nearly that long, so it may have missed a lower path.", "On the potential's vacancy and saddle, r²SCAN found forces of 0.19 eV/Å (rms). Relaxing them in r²SCAN moved atoms by up to 0.11 Å. That took 1 step for the vacancy and 1 step for the saddle.", "Of 2 candidate hops, the potential has a finished band for each. With no correction for the cell's size, it has the limiting hop's top at 3.48 eV. The lowest hop that this calculation left to the potential is one of 3.07 Å in the bc plane, with its top at 1.51 eV.", "The easiest path, which crosses the crystal along c, takes 1.76 eV, by a calculation that rests partly on structures which only the potential relaxed.", "The potential's own barrier is rough, as any over 3 eV is, since a potential learns few cells that are so squeezed.", "In the supercell the potential has 1.51 eV for the saddle that limits its own easiest path, and on the same structures, with no atom moved, a second potential, PET-OMat, has 1.48 eV."]}, "run_times": {"this_property": ["The learned potential PET-MAD, relaxations and nudged elastic bands for a vacancy's hops, then single points of the smaller cell in PET-OMat (59 atoms, at least 2 paths, minima and saddles relaxed again with 299 atoms): 6.4 min on 16 vCPUs (AMD EPYC).", "The learned potential PET-MAD, finite-difference Hessian to precondition DFT's steps, 2 runs (59 atoms): 49 to 51 s each on 4 vCPUs (AMD EPYC).", "r²SCAN single point, 4 runs (59 atoms, 1 k-point, charged cell): 10 to 15 s each on 4 vCPUs, summing to 51 s.", "Together these used 1.9 vCPU-hours."]}}